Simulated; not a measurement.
{"formula": "Ba3ZnSn3", "space_group": "C2/m", "property": "Mössbauer parameters", "of": {"nucleus": "119Sn"}, "method": {"name": "r²SCAN", "program": "dft", "known_error": "In our tests its isomer shifts missed 27 measured ones by 0.12 mm/s on average, and its splittings were typically a quarter off, and too large for tin(II)."}, "notes": ["The parameters are for atoms at rest. Velocities are for the γ ray of 23.87 keV. The splitting has the sign of eQVzz, for the excited level's tabulated quadrupole moment Q of −132 mb (Stone, IAEA, INDC(NDS)-0833, 2021). A site's number counts its element's sites in the structure's order.", "The isomer shift is against CaSnO₃ or SnO₂, from the density at the nucleus by a straight line that is fitted to the measured shifts of 27 sites. How well it ranks similar crystals hasn't been tested.", "Spin–orbit coupling is left out, which can move the gradients at and beside Sn. In our tests it moved some heavy elements' by next to nothing, and Bi's in Bi₂Se₃ by over half.", "Where the asymmetry is near 1, the signs and Vzz's axis say little."], "caution": "The crystal's structure or ground state is in some doubt; see the notes after the results.", "structure": {"cell": {"a": 12.202, "b": 5.261, "c": 16.556, "beta": 111.81}, "sites": [["Ba", "4i", 0.0401, 0, 0.3856], ["Ba", "4i", 0.0938, 0, 0.9209], ["Ba", "4i", 0.2493, 0, 0.2309], ["Zn", "4i", 0.2601, 0, 0.6002], ["Sn", "4i", 0.3635, 0, 0.4645], ["Sn", "4i", 0.3872, 0, 0.9222], ["Sn", "4i", 0.448, 0, 0.7624]], "relaxed_in": "r²SCAN", "starting_structure": "a calculated one from the Alexandria database"}, "values": {"sites": {"Sn1": {"isomer_shift_mm_per_s": 2.09, "quadrupole_splitting_mm_per_s": -1.25, "Vzz_1e21_V_per_m2": 13.9, "asymmetry": 0.73, "Vzz_axis": "towards a neighbouring Sn"}, "Sn2": {"isomer_shift_mm_per_s": 2.02, "quadrupole_splitting_mm_per_s": 1.88, "Vzz_1e21_V_per_m2": -21.2, "asymmetry": 0.66, "Vzz_axis": "along b"}, "Sn3": {"isomer_shift_mm_per_s": 1.98, "quadrupole_splitting_mm_per_s": -1.69, "Vzz_1e21_V_per_m2": 17.9, "asymmetry": 0.94, "Vzz_axis": "along c"}}, "mean_isomer_shift_mm_per_s": 2.03}, "ground_state": {"method": "r²SCAN", "program": "dft", "energy_above_hull_meV_per_atom": 43, "magnetic_order": "none"}, "notes_on_the_results": {"notes": ["By Löwdin's projections, Sn1's valence shell holds 1.50 s and 3.17 p electrons, of which the p orbital along the axis of Vzz holds 0.87 electrons, and the two across it 1.15 each on average; Sn2's valence shell holds 1.38 s and 2.94 p electrons, of which the p orbital along the axis of Vzz holds 1.17 electrons, and the two across it 0.88 each on average; Sn3's valence shell holds 1.42 s and 3.17 p electrons, of which the p orbital along the axis of Vzz holds 0.86 electrons, and the two across it 1.15 each on average. These counts move charge from anions to cations, so they compare only between sites with like neighbours, and to about 0.03 electron. In our tests such counts followed large changes of a gradient, but not always those of about 10%. In a few test crystals an s electron was worth about +3.6 mm/s of shift, and a p electron −0.4.", "The remaining notes are on the crystal's structure and ground state.", "The ground state's bands, in r²SCAN, touch or overlap only slightly, and that functional can close a real gap."]}, "run_times": {"this_property": ["r²SCAN single point with electric field gradients, 2 runs (14 atoms): 33 s (225 k-points) and 43 s (400 k-points) on 16 vCPUs (Intel Xeon).", "r²SCAN single point (14 atoms, 225 k-points): 17 s on 16 vCPUs (AMD EPYC).", "Together these used 25 vCPU-minutes."]}}